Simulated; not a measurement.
{"formula": "MoBr3", "space_group": "P6_3/mcm", "property": "lattice thermal conductivity", "of": {"temperature_K": 600}, "method": {"name": "the phonons' Boltzmann equation with three-phonon, four-phonon and isotope scattering but none by spins, and wave-like tunnelling between branches, on forces from r²SCAN+U+rVV10", "program": "The DFT code, phono3py 4.13 and FourPhonon 1.3, with our own scripts for the force constants", "known_error": "In our test of r²SCAN+rVV10 near 300 K on 14 crystals of layers or chains, and none of molecules, it was typically a factor of 1.4 from the measured value, and mostly too high. None of those was a metal or a magnet, or held hydrogen."}, "notes": ["The conductivity is a mean over directions, for the perfect lattice as it is at 0 K, whether or not that survives to this temperature.", "The force constants were fitted to the forces in 40 randomly displaced supercells, with Born charges found by perturbation theory with PBEsol+U, on the crystal as relaxed in that, with a U of 4.38 eV on Mo.", "Across weak bonds the value is the least sure: in three layered crystals, other random supercells moved it by 11 to 24%, and the ratio of the best direction to the worst by up to 37%.", "The strongest bonds set the cubic forces' share, which says little of a loosely held atom.", "The carriers' medians are weighted by the heat that each mode carries, and that of the free path needn't be the product of the other two. These medians follow whichever modes still carry the heat, so more scattering can raise them.", "The carriers' speed along a direction is only its part that way, and the figures that name no direction are of the mean.", "Branches are counted from the lowest at each wavevector.", "The phonons' mesh has 1,331 wavevectors, and a listed mode's share of the heat is that of all its equivalent wavevectors together. The modes nearest Γ also stand for the longer waves that the mesh misses, so their shares, and those of the lowest frequencies, depend on the mesh. The four-phonon rates are sampled at random, so the lifetime and share of a mode that is scattered mostly that way can be far off.", "Tunnelling between branches is in the conductivity, and is left out of the shares of the heat and of the medians.", "The heat capacity and the diffusivity too are the vibrations' alone.", "Wavevectors q are in the reciprocal axes of the conventional cell.", "The remaining notes are on the crystal's structure and ground state.", "A real form can lie above another if it is made at high pressure or temperature. DFT can also misrank two forms, as r²SCAN puts rutile above anatase, and hcp Co above bcc.", "r²SCAN+U+rVV10 can choose the wrong magnetic order, or give one to a crystal that really has none."], "caution": "Some of these results are doubtful; see the notes after them.", "values": {"conductivity_W_per_m_K": 1.9, "conductivity_by_axis_W_per_m_K": {"a": 0.33, "b": 0.33, "c": 5.0}, "isotopically_pure_conductivity_W_per_m_K": 1.9, "conductivity_in_100_nm_grains_W_per_m_K": 1.6, "conductivity_by_axis_within_one_100_nm_grain_W_per_m_K": {"a": 0.3, "b": 0.3, "c": 4.3}, "frequency_below_which_heat_is_carried_in_100_nm_grains_cm-1": {"50%": 49, "90%": 212}, "percent_of_heat_by_the_lowest_three_branches_in_100_nm_grains": 47, "lattice_thermal_diffusivity_mm2_per_s": 1.4, "isochoric_heat_capacity_MJ_per_m3_K": 1.37, "heat_carriers": {"median_free_path_nm": 8.1, "median_speed_km_per_s": 2.3, "median_lifetime_ps": 3.7, "percent_of_heat_capacity_that_carries_half_the_heat": 3.4}, "heat_carriers_along_the_best_direction": {"median_speed_km_per_s": 2.6, "median_lifetime_ps": 3.6, "percent_of_heat_capacity_that_carries_half_the_heat": 2.6}, "heat_carriers_along_the_worst_direction": {"median_speed_km_per_s": 0.92, "median_lifetime_ps": 5.1, "percent_of_heat_capacity_that_carries_half_the_heat": 0.78}, "frequency_below_which_heat_is_carried_cm-1": {"50%": 48, "90%": 209}, "percent_of_heat_by_frequency_cm-1": {"0 to 25": 26, "25 to 50": 31, "50 to 75": 14, "75 to 100": 8, "100 to 125": 2, "125 to 150": 2, "150 to 175": 4, "175 to 200": 2, "200 to 225": 7, "225 to 250": 4, "over 250": 1}, "percent_of_heat_by_branch": {"1": 15, "2": 16, "3": 22, "4": 6, "5": 3, "6": 9, "7 to 24": 30}, "modes_that_carry_the_most_heat": [{"branch": 3, "at": "q = (1/11, 0, 1/11)", "equivalent_wavevectors": 12, "frequency_cm-1": 17, "speed_km_per_s": 3.3, "lifetime_ps": 32, "percent_of_heat": 4.8}, {"branch": 3, "at": "q = (1/11, 0, 2/11)", "equivalent_wavevectors": 12, "frequency_cm-1": 33, "speed_km_per_s": 3.4, "lifetime_ps": 18, "percent_of_heat": 2.2}, {"branch": 1, "at": "q = (4/11, 1/11, 1/11)", "equivalent_wavevectors": 24, "frequency_cm-1": 20, "speed_km_per_s": 2.8, "lifetime_ps": 13, "percent_of_heat": 1.8}, {"branch": 2, "at": "q = (2/11, 0, 1/11)", "equivalent_wavevectors": 12, "frequency_cm-1": 17, "speed_km_per_s": 3.1, "lifetime_ps": 16, "percent_of_heat": 1.6}, {"branch": 2, "at": "q = (4/11, 1/11, 2/11)", "equivalent_wavevectors": 24, "frequency_cm-1": 34, "speed_km_per_s": 3.0, "lifetime_ps": 8.0, "percent_of_heat": 1.5}, {"branch": 2, "at": "q = (3/11, 2/11, 2/11)", "equivalent_wavevectors": 24, "frequency_cm-1": 34, "speed_km_per_s": 3.0, "lifetime_ps": 8.3, "percent_of_heat": 1.5}, {"branch": 1, "at": "q = (2/11, 1/11, 1/11)", "equivalent_wavevectors": 24, "frequency_cm-1": 18, "speed_km_per_s": 3.0, "lifetime_ps": 8.2, "percent_of_heat": 1.5}, {"branch": 2, "at": "q = (1/11, 1/11, 1/11)", "equivalent_wavevectors": 12, "frequency_cm-1": 17, "speed_km_per_s": 2.9, "lifetime_ps": 16, "percent_of_heat": 1.5}], "heat_capacity_weighted_anharmonic_linewidth_percent_of_frequency": 3.3, "that_linewidth_without_four_phonon_scattering_percent": 1.8, "cubic_forces_at_classical_thermal_displacements_percent_of_harmonic": 27, "four_phonon_percent_of_heat_carrying_phonons_scattering": 41, "tunnelling_percent_of_conductivity": 4}, "structure": {"cell": {"a": 6.558, "c": 6.422}, "sites": [["Mo", "2b", 0, 0, 0], ["Br", "6g", 0.3158, 0, 0.25]], "relaxed_in": "r²SCAN+U+rVV10 (U = 2.7 eV on Mo)", "starting_structure": "a measured one from the Crystallography Open Database"}, "ground_state": {"method": "r²SCAN+U+rVV10", "program": "dft", "energy_above_hull_meV_per_atom": 31, "magnetic_order": "antiferromagnetic"}, "notes_on_the_results": {"notes": ["The forces are those of the antiferromagnetic state that was calculated, at 0 K. Its spins then have less symmetry than the crystal, so the fit averages the force constants over their domains, and misses the harmonic forces by 0.9%. Heat that the spins carry is left out, and so is their scattering of phonons. That scattering would lower the lattice's part, above all where the spins are disordered. In our test at 300 K, MnF₂, MnO and MnTe, and NiO and Fe₂O₃ with a U, came out at 0.7 to 1.4 times their measured conductivities, but Cr₂O₃ at 3.4 times.", "The conductivity would be 111% higher without four-phonon scattering, and 2% lower in the relaxation-time approximation. The rise without four-phonon scattering is more than those collisions' share suggests, partly since it rests on modes with little other scattering, which are sampled coarsely.", "Our own correction for the longest sound waves, which phono3py's mesh samples poorly, gives 4% of the conductivity.", "The grains' walls are taken to scatter every phonon. The conductivity in grains includes 0.07 W/(m K) of tunnelling, which was calculated again with the walls' scattering added to the modes' widths. The values by axis within one grain include tunnelling.", "Tunnelling isn't calculated again for the mean values without four-phonon scattering and with one isotope of each element, but is held at 0.07 W/(m K).", "By the fitted force constants, the lowest optical mode at Γ is 50 cm⁻¹, moving the atoms mostly perpendicular to c, with 100% of its kinetic energy on Br; and the lowest mode of the waves that double the cell, at M, is 12 cm⁻¹, moving the atoms mostly along c, with 71% of its kinetic energy on Br and 29% on Mo. Under 40 cm⁻¹ the fit can be off by tens of cm⁻¹, and can hide a weak instability. A mode can be low because its atoms are heavy, so these shares needn't show which atom is held most loosely.", "A separate calculation of its harmonic spectrum, by frozen waves, found no imaginary mode at its own wavevectors.", "The remaining notes are on the crystal's structure and ground state.", "The crystal's relaxation began in space group Pmmn with 16 atoms in the primitive cell, and ended within 0.03 Å of the higher symmetry of space group P6_3/mcm.", "The crystal lies 31 meV per atom above another structure of this formula, one built by analogy with a form of CrBr₃, in space group R-3.", "A U works against bonds between atoms of Mo or W, and favours moments in their place. In this crystal, atoms of Mo or W have moments, and their polyhedra share edges or faces. Not all such neighbours really bond. But if these do, their moments, their couplings and the gap may be false, and a form with shorter bonds may be more stable.", "The gap in r²SCAN+U+rVV10 may be too narrow, but a U on Mo or W can also open a gap in a crystal that is really a metal."]}, "run_times": {"this_property": ["Drawing of randomly displaced supercells: 1 s on 4 vCPUs (AMD EPYC).", "r²SCAN+U+rVV10 single point, 44 runs (spin-polarised): from 10 s (48 atoms, 2 k-points) to 54 s (80 atoms, 6 k-points) on 16 vCPUs (AMD EPYC), summing to 17 min.", "PBEsol+U single point, 2 runs (spin-polarised): 17 s (16 atoms, 18 k-points) and 17 s (8 atoms, 144 k-points) on 4 vCPUs (AMD EPYC).", "PBEsol+U relaxation, 2 runs (16 atoms, spin-polarised): 15 s (18 k-points, 7 steps) and 17 s (72 k-points, 2 steps) on 16 vCPUs (AMD EPYC).", "PBEsol+U single point with band energies (8 atoms, 144 k-points, bands at 79 k-points, spin-polarised): 11 s on 16 vCPUs (AMD EPYC).", "PBEsol+U single point with band energies, 3 runs (8 atoms, 144 k-points, spin-polarised): from 17 s (bands at 12 k-points) to 19 s (bands at 22 k-points) on 4 vCPUs (AMD EPYC), summing to 55 s.", "PBEsol+U DFPT permittivity and Born charges with their ground state (8 atoms, 36 k-points, further k-points of its own for the field's response, spin-polarised): 26 s on 16 vCPUs (AMD EPYC).", "phono3py and FourPhonon, phonon Boltzmann transport with three-phonon scattering and randomly sampled four-phonon processes, after a fit of force constants to given forces (8 atoms, 1,331 three-phonon q-points): 3.1 min on 16 vCPUs (AMD EPYC).", "Together these used 5.9 vCPU-hours."]}}